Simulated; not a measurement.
{"fragment": "CH3C(O)CHCCH2", "formula": "C5H6O", "face": "Al₃Sc(111)", "about": "Part of a network of reactions for the thermal atomic layer deposition of Al3Sc on itself. The slab was cut from the crystal at rev-vdW-DF2's lattice (a = 4.094 Å), and is 7.3 Å thick, with its lowest 50% of atoms held and Al and Sc outermost. In rev-vdW-DF2 it had the lowest surface energy of 9 endings of 5 low-index faces that aren't polar, each in its smallest cell, at chemical potentials midway between those of the film's equilibria with its two neighbouring solids. In rev-vdW-DF2's tests of this slab with Cl, CO and an adatom, a finer k-mesh than the energies' moved an energy of adsorption by up to 0.03 eV (2.3%), a wider cell (where the site was the same) by 0.04 eV (2.8%), and more held layers by 0.11 eV (7.6%), where the percentages are of those energies' mean size.", "method": "Plane-wave PAW DFT. rev-vdW-DF2 made the structures and vibrations, from starts that learned potentials proposed, and r²SCAN+rVV10, optB88-vdW and RPBE are single points on those structures. optB88-vdW is close kin to rev-vdW-DF2, so their agreement shows little, and RPBE has no dispersion, so it binds large fragments too weakly. A star marks what is adsorbed. Each fragment is alone in its cell on a clean face, where a film that grows is crowded and rough. Energies are electronic, with no zero-point energy unless they say so. The slab is Al48Sc16, with its lowest 32 atoms held, in a cell of 1.16 nm² by 25 Å, with a dipole correction. Its k-mesh is 2×2 shifted for structures and 3×3 shifted for energies, which are extrapolated from a Gaussian smearing of 0.2 eV. Each energy had a search for lower electronic states. rev-vdW-DF2's also tested for a magnet, and the other methods have spin only where it found one. Free molecules and solids were relaxed in rev-vdW-DF2 too, in cells and meshes of their own, and each method has one cutoff for them and the slab. Atoms count as bonded within 1.22 times the sum of their covalent radii plus 0.1 Å, and hollows of different stacking aren't told apart. Wavenumbers are with the slab held still, so by the reduced mass the stretch of a bond to one of its atoms is too low, by up to about half where that atom is much the lighter.", "search": "The learned potential PET-MAD relaxed 112 starts, which were made by docking it at random sites. It then tried 96 changes to the lowest. Another learned potential relaxed 144 more starts. DFT relaxed 5 of the proposed structures.", "known_errors": ["Against 9 binding energies of H, O and small molecules on Ru, Rh and Ir, derived from measurements, the mean absolute error was 0.33 eV (29% of the mean size) in rev-vdW-DF2, 0.49 (43%) in r²SCAN+rVV10, 0.33 (29%) in optB88-vdW and 0.29 (25%) in RPBE. In rev-vdW-DF2, all of them were too strong. RPBE's error is mostly that of NH₃ and two alkanes, which it binds too weakly or not at all. In rev-vdW-DF2, 7 differences between them of over 0.2 eV (0.61 on average) were 25% off, and 100% had the right sign. So rev-vdW-DF2 missed our pass mark (0.2 eV and 25%, with differences under 50% off and 85% right in sign). Trends between faces are barely tested. No measured case had a halogen, a precursor or a large ligand, or was on Mo or a compound.", "A random 75 early fragments were searched again, about three times as hard and from another seed. In rev-vdW-DF2 that found a state over 0.1 eV lower (3% of a mean formation energy) in 6 of them, by at most 0.8 eV. The larger ones among them had had about 50 to 65 starts on PET-MAD, where later ones have 112."], "first_starts_that_became_something_else_on_PET-MAD": {"CH3CCHCCH2* + O*": 4}, "adsorption_energy_eV": {"reaction": "CH3C(O)CHCCH2(g) → CH3C(O)CHCCH2*", "rev-vdW-DF2": -3.25, "r²SCAN+rVV10": -3.47, "optB88-vdW": -3.29, "RPBE": -1.77, "range": "1.70 eV, 58% of their mean size (0.22 eV without RPBE)", "signs": "agree"}, "formation_energy_eV": {"reaction": "5 CH4(g) + H2O(g) → CH3C(O)CHCCH2* + 8 H2(g)", "rev-vdW-DF2": 4.03, "r²SCAN+rVV10": 4.65, "optB88-vdW": 3.85, "RPBE": 5.99, "range": "2.14 eV, 46% of their mean size (0.80 eV without RPBE)", "signs": "agree"}, "desorption": {"about": "Whole, by detailed balance with an ideal gas, assuming that every collision sticks with no barrier, on 15 sites a nm². It may react sooner. The adsorbate's atoms vibrate harmonically on a rigid slab, with imaginary modes and those under 50 cm⁻¹ raised to that, which understates the entropy of what is loosely bound.", "°C": [200, 300, 400], "rev-vdW-DF2_zero_point_change_on_adsorbing_eV": 0.0, "free_energy_of_adsorption_at_10_Pa_eV": {"rev-vdW-DF2": [-1.76, -1.45, -1.14], "r²SCAN+rVV10": [-1.98, -1.67, -1.36], "optB88-vdW": [-1.81, -1.5, -1.19], "RPBE": [-0.28, 0.03, 0.34]}, "log10_rate_constant_per_s": {"rev-vdW-DF2": [-14.8, -8.8, -4.7], "r²SCAN+rVV10": [-17.1, -10.8, -6.3], "optB88-vdW": [-15.3, -9.2, -5.0], "RPBE": [1.0, 4.2, 6.4], "range": [18.1, 15.0, 12.7], "range_without_RPBE": [2.3, 2.0, 1.6]}}, "in_rev-vdW-DF2": {"bonded": "C to 1 Al and 1 Sc; C to 2 Al and 1 Sc; O to 1 Al and 1 Sc", "bonds_to_the_slab_Å": {"C1–Al(s)": [2.21], "C1–Sc(s)": [2.27], "C4–Al(s)": [2.03, 2.33], "C4–Sc(s)": [2.35], "O12–Al(s)": [1.89], "O12–Sc(s)": [2.15]}, "own_bonds_Å": {"C1–C4": 1.54, "C4–C5": 1.47, "C5–C7": 1.36, "C7–C8": 1.49, "C7–O12": 1.38}, "bader_charge_e": -2.71, "bader_charges_e": {"C1": -0.71, "C4": -1.13, "C5": -0.02, "C7": 0.43, "C8": 0.04, "O12": -1.4}, "work_function_eV": {"clean": 4.43, "with_it": 3.92}, "d_band_centre_of_the_bonded_atoms_when_clean_eV": 1.95, "largest_move_of_a_slab_atom_Å": 0.3, "wavenumbers_cm-1": "42 117 139 178 207 224 231 268 329 357 441 493 526 535 613 789 858 890 984 999 1018 1023 1116 1154 1259 1357 1360 1414 1429 1565 2733 2911 2925 2951 3034 3042", "poses_and_their_eV_above_it_on_the_structures_mesh": [["C to 1 Al and 1 Sc; C to 2 Al and 1 Sc; O to 1 Al and 1 Sc", 0.0], ["C to 1 Al; C to 2 Al and 1 Sc; C to 1 Sc (×2); O to 2 Al and 1 Sc", 0.1], ["C to 1 Sc; H to 1 Sc; C to 1 Al and 1 Sc; O to 2 Al and 1 Sc", 0.18], ["C to 1 Al and 1 Sc (×2); H to 1 Sc; O to 2 Al and 1 Sc", 0.19]], "structure_Å": "C1 0.00 0.00 1.60; H2 0.50 -0.85 2.14; H3 0.16 0.88 2.25; C4 -1.50 -0.22 1.35; C5 -2.35 -0.38 2.53; H6 -1.92 -0.16 3.51; C7 -3.65 -0.77 2.50; C8 -4.60 -0.89 3.64; H9 -4.11 -0.63 4.58; H10 -5.46 -0.22 3.49; H11 -4.99 -1.92 3.71; O12 -4.19 -1.11 1.27; Sc(s) -0.16 -1.43 -0.16; Al(s) 1.20 1.05 0.06; Al(s) -2.89 -1.43 -0.07; Al(s) -1.87 1.19 -0.08; Sc(s) -5.87 -1.42 -0.03"}, "run_times": ["a search for a fragment's poses with the learned potential PET-MAD (76 atoms): 531 s on 16 vCPUs (AMD EPYC).", "relaxations with a learned potential, and not DFT (76 atoms): 22 s on one shared H100.", "rev-vdW-DF2 relaxation of a slab, 6 runs (64 to 76 atoms): 17 to 542 s each on 16 vCPUs (AMD EPYC, Intel Xeon).", "rev-vdW-DF2 single point on a slab, with a search for lower electronic states, 3 runs (64 to 76 atoms): 14 to 135 s each on 16 vCPUs (AMD EPYC).", "r²SCAN+rVV10 single point on a slab, with a search for lower electronic states, 2 runs (64 to 76 atoms): 59 to 99 s each on 16 vCPUs (AMD EPYC).", "optB88-vdW single point on a slab, with a search for lower electronic states, 2 runs (64 to 76 atoms): 23 to 34 s each on 16 vCPUs (AMD EPYC).", "RPBE single point on a slab, with a search for lower electronic states, 2 runs (64 to 76 atoms): 12 to 68 s each on 16 vCPUs (AMD EPYC, Intel Xeon).", "rev-vdW-DF2 force constants of an adsorbate by finite differences in the DFT code, 2 runs (76 atoms): 290 to 1,027 s each on 16 vCPUs (AMD EPYC, Intel Xeon)."]}